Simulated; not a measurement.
{"formula": "Mg6PdBi2", "space_group": "P-62m", "property": "orbital make-up of the electronic states", "method": {"name": "r²SCAN, with Löwdin's projections of the states", "program": "our DFT code", "known_error": "In our tests on 61 crystals, our DFT code and VASP agreed within 0.05 eV on a centre and 1 point on a share nine times in ten, but another choice of orbitals often changes a share by 10 to 60% of itself, and typically moves a centre by 0.1 eV, or by 0.3 for an early metal's d and 0.7 for a metal's p."}, "notes": ["Our DFT code projects the states on free atoms' orbitals, made orthogonal by Löwdin's method, and our own script averages over energy, so counts and shares are approximate.", "A shell's centre is the mean energy of the middle 80% of its filled states, over all its element's atoms, and its marks are the means around their 10% and 90% points. Its count includes its share of the bonds, so a formally empty shell has one too.", "Energies are from the Fermi level, and states are counted down to −12 eV, or −17 for Bi 6s and Bi 6p. A shell may have gaps between its marks, so its centre is a mean and needn't be a level. Weight in a distant band can pull a mark far out, and the centre too.", "Densities of states are of both spins, and are converged to about 5%, except beside narrow peaks and in dips. Those at the Fermi level are averaged over about 0.1 eV, so beside a steep edge they take in its tail.", "These states are calculated without spin–orbit coupling, which would split Bi 6p."], "caution": "Some of these results are doubtful; see the notes after them.", "structure": {"cell": {"a": 7.677, "c": 4.06}, "sites": [["Mg", "3f", 0.3623, 0, 0], ["Mg", "3g", 0.7655, 0, 0.5], ["Pd", "1a", 0, 0, 0], ["Bi", "2d", "1/3", "2/3", 0.5]], "relaxed_in": "r²SCAN", "starting_structure": "a calculated one from the Alexandria database"}, "values": {"filled_shells": {"Pd 4d": {"electrons_per_atom": 9.7, "centre_eV": -3.28, "lower_mark_eV": -3.9, "upper_mark_eV": -2.6}, "Bi 6s": {"electrons_per_atom": 1.9, "centre_eV": -11.13, "lower_mark_eV": -11.6, "upper_mark_eV": -7.5}, "Bi 6p": {"electrons_per_atom": 4.7, "centre_eV": -2.65, "lower_mark_eV": -4.7, "upper_mark_eV": -0.6}}, "states_at_the_fermi_level_per_eV_per_atom": 0.44, "mean_states_per_eV_per_atom_in_ranges_from_the_fermi_level": {"−1.5 to 0 eV": 0.4, "−0.3 to 0 eV": 0.52, "0 to 0.3 eV": 0.3, "0 to 1.5 eV": 0.23}, "shares_at_the_fermi_level_percent": {"Bi 6p": 41, "Pd 4d": 2, "Bi 6s": 1, "the rest": 57}, "states_at_the_fermi_level_per_eV_per_atom_of_its_element": {"Pd 4d": 0.068, "Bi 6s": 0.011, "Bi 6p": 0.82}}, "ground_state": {"method": "r²SCAN", "program": "our DFT code", "energy_above_hull_meV_per_atom": 32, "magnetic_order": "none"}, "notes_on_the_results": {"notes": ["Within 1.5 eV of the Fermi level the density of states, per eV and atom and averaged over about 0.1 eV, is highest (0.54) at −0.10 eV. Within 1.5 eV of the Fermi level it is lowest (0.094) at +0.65 eV.", "The rest of the states lies in shells that aren't named, such as most elements' outer s, or in no orbital, as between the atoms. At the Fermi level it is so large that the named shells are a poor description. Most metals' empty p shells aren't projected on, so their neighbours' counts and shares take in part of that weight."]}, "run_times": {"this_property": ["Our DFT code, r²SCAN single point with density of states (9 atoms, 324 k-points, 1,600-point k-mesh for the density of states): 20 s on 16 vCPUs (AMD EPYC)."]}}